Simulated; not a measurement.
{"material": "amorphous SiO₂/largely crystalline HfO₂ with an oxide layer of 75% C and 25% La", "family": "dipole layers between amorphous silica and largely crystalline hafnia", "design": {"dopant": "La", "codopant": "C", "share": 75}, "added_cations_1e14_per_cm2": {"C": 5.44, "La": 1.81}, "method": "Learned potentials made this structure. NEP89 quenched the two films, and PET-MAD relaxed them, and then, with every mass set to 25 u, melted the middle of the stack at 5000 K, held it at 3200 K for 4.5 ps, cooled it to 1400 K in 9 ps and then to 100 K, and relaxed it. r²SCAN at 500 eV (PAW, Γ point, dipole correction) then relaxed it for up to 12 steps, towards 0.12 eV/Å. Atoms tagged 0 stayed where the potentials put them, and those tagged 2 moved as one body. The undoped stacks' and crystalline oxides' values were calculated beforehand in the DFT code, with the same PAW files. A threshold shift is the vacuum step of a blank, which is the same stack with a layer of HfO₂, less this stack's. In trials with C alone, no chain of bonds joined the silica to the hafnia in 12 of 16 cells. The shift of such a cell is that of two separate faces with the oxide between them, and not of a bonded gate stack. About half of the carbon was free CO₂.", "check_against_measurements": "This method missed its check: for six elements, differences between mean shifts were 0.32 V off, where 0.25 was allowed and predicting no change gives 0.44. That supports a large change's direction, and not its size. The other quantities are unchecked.", "limits": "There is no silicon channel, gate metal or fixed charge, and the layer was put at the interface by hand. The potentials have no explicit long-range electrostatics. PET-MAD's energies favour large dipoles more than r²SCAN's do, so it probably exaggerates differences between layers. The slab's free faces can set its gap. The melt's height is fixed by an assumed volume for each oxide, which the added thickness mostly repeats.", "note": "This is one small glass. Its step scatters from glass to glass by 0.6 to 1.2 V, depending on the layer, so only the mean of many is a prediction. A state's shares are as the DFT code divides it among the atoms, and another division would give other shares.", "zero_of_the_shifts": "The blank only adds HfO₂ to HfO₂, which should shift nothing, yet its vacuum step lies 0.26 ± 0.05 V from that of the stack with no layer, for an unknown cause. So the zero of these shifts is unsure by about that much, and those from the blank were mostly more negative than the measured ones.", "r2SCAN": {"vacuum_step_hafnia_less_silica_eV": -4.085, "slab_gap_eV": 2.094, "highest_filled_state_shares": {"Si": 0.05, "O": 0.95, "Hf": 0.0, "La": 0.0, "C": 0.0}, "lowest_empty_state_shares": {"Si": 0.0, "O": 0.4, "Hf": 0.6, "La": 0.0, "C": 0.0}, "threshold_shift_V": 2.307, "largest_force_left_eV_per_angstrom": 1.362, "dopants": {"C": {"effective_coordination_number": 2.47, "oxygen_bond_angstrom": 1.233, "share_of_its_oxygens_on_Si": 0.06, "share_of_its_oxygens_on_Hf": 0.44}, "La": {"effective_coordination_number": 6.6, "oxygen_bond_angstrom": 2.502, "share_of_its_oxygens_on_Si": 0.07, "share_of_its_oxygens_on_Hf": 0.64}}, "Si_O_Si_bridges": 48, "oxygens_on_one_Si": 1, "O_O_bonds": 0}, "structure_from_the_learned_potentials": {"cell_angstrom": [10.5, 10.5, 30.0], "elements": "Si O O Si O O O O O O O O O O Si O O O O Si O Si O Si O O O Si O O Si O Si Si O O O O O Si O O Si Si Si Si Si O O O O O O Si Si O O O Si Si Si Si O O O O O O Si Si O O O O O Hf O O Hf Hf O O O Hf Hf O Hf O Hf O O Hf O O O O O O O O O O Hf Hf O Hf O Hf Hf Hf O O Hf O O O O O O O O Hf O O O O O O Hf O O Hf O Hf Hf O Hf O Hf Hf Hf O O O O O O O La O C O O C C C O O O O O O La C C O O", "tags": "01100000110010110111111101010010011001101110101111100110110000110000011012222112121222122211122222122121112111112111221112112121122211112221212211111111111111111111111", "positions_angstrom": [[5.218, 5.362, 7.911], [1.224, 6.205, 11.751], [8.397, 4.029, 9.475], [4.324, 3.213, 6.022], [1.137, 1.319, 5.838], [6.629, 0.207, 6.041], [0.399, 10.289, 7.992], [4.559, 6.758, 7.352], [0.604, 4.445, 9.472], [9.947, 2.423, 8.415], [2.836, 3.386, 5.38], [2.194, 7.564, 6.568], [0.898, 8.172, 9.853], [7.838, 1.337, 8.158], [0.853, 2.895, 9.024], [5.487, 8.793, 10.008], [4.456, 1.588, 6.151], [9.134, 9.325, 9.822], [5.683, 6.945, 11.82], [9.221, 1.521, 12.092], [5.332, 5.479, 9.53], [4.446, 9.796, 9.297], [3.799, 0.317, 10.347], [6.522, 2.676, 11.628], [0.028, 6.51, 5.42], [9.215, 10.438, 12.424], [10.154, 7.907, 7.573], [0.198, 7.105, 10.897], [5.563, 3.87, 5.146], [4.366, 4.037, 7.445], [1.621, 2.264, 11.97], [4.326, 9.26, 6.2], [7.028, 4.199, 5.848], [9.618, 4.999, 9.068], [9.826, 7.972, 11.967], [3.38, 8.829, 8.564], [7.637, 2.713, 6.056], [4.792, 9.609, 12.394], [5.288, 1.733, 12.167], [1.472, 2.885, 6.117], [3.69, 5.414, 11.634], [7.328, 8.918, 11.808], [5.792, 8.553, 11.572], [0.607, 7.782, 6.25], [2.349, 5.31, 12.523], [0.201, 0.11, 6.371], [8.869, 9.18, 11.454], [6.074, 4.255, 11.792], [0.154, 2.033, 12.674], [7.872, 2.35, 12.592], [2.744, 1.162, 12.496], [1.792, 2.91, 7.708], [9.182, 0.542, 6.06], [5.229, 5.508, 11.164], [8.413, 2.347, 9.307], [9.522, 5.233, 7.469], [6.875, 2.273, 10.139], [1.54, 2.195, 10.341], [10.381, 8.952, 8.805], [7.81, 1.194, 6.556], [5.103, 0.162, 6.592], [3.623, 8.076, 7.139], [9.57, 6.324, 10.008], [9.26, 1.622, 10.519], [5.194, 0.178, 8.2], [0.514, 9.245, 5.536], [6.644, 5.122, 7.143], [0.252, 3.848, 5.644], [9.777, 5.136, 5.882], [4.168, 0.583, 11.9], [2.006, 3.73, 12.527], [8.309, 4.967, 5.16], [8.98, 4.827, 19.083], [5.469, 8.468, 23.029], [5.47, 5.749, 22.845], [1.972, 7.003, 24.426], [1.971, 5.75, 22.845], [7.457, 2.398, 17.832], [9.186, 5.984, 20.759], [5.467, 1.748, 24.418], [8.607, 7.604, 19.75], [3.717, 0.455, 24.783], [3.67, 9.74, 21.157], [7.218, 9.586, 23.315], [0.219, 4.341, 23.332], [1.966, 3.223, 23.036], [8.796, 1.156, 17.261], [7.215, 2.895, 24.852], [8.966, 1.748, 24.421], [8.968, 3.226, 23.039], [4.906, 6.912, 16.161], [1.819, 1.342, 17.504], [9.33, 2.411, 20.028], [7.218, 8.15, 24.848], [1.962, 0.5, 22.831], [8.973, 5.754, 22.851], [8.965, 0.501, 22.832], [1.971, 8.47, 23.028], [0.252, 4.521, 21.131], [0.216, 2.895, 24.854], [5.467, 0.497, 22.831], [6.954, 1.929, 20.674], [3.718, 4.338, 23.325], [2.18, 0.739, 20.725], [2.107, 10.332, 15.948], [5.284, 5.716, 20.675], [3.72, 8.152, 24.847], [2.027, 5.733, 20.672], [7.345, 3.521, 19.454], [0.18, 3.616, 19.07], [5.381, 10.004, 19.103], [3.678, 4.586, 21.223], [5.47, 7.002, 24.427], [3.562, 7.052, 20.731], [0.222, 10.346, 17.056], [3.822, 1.818, 20.8], [7.215, 0.453, 24.787], [3.722, 5.706, 24.8], [2.316, 10.22, 18.941], [4.231, 4.152, 16.682], [10.453, 2.37, 17.423], [3.72, 9.586, 23.311], [7.295, 4.952, 21.174], [1.582, 5.026, 18.832], [7.22, 5.707, 24.805], [6.938, 5.896, 15.713], [8.97, 8.473, 23.037], [0.187, 10.233, 20.974], [8.834, 0.684, 20.762], [5.469, 3.222, 23.033], [0.227, 5.707, 24.808], [1.965, 1.748, 24.419], [1.548, 2.134, 19.407], [5.385, 0.704, 20.758], [3.84, 8.549, 19.415], [8.671, 10.359, 18.879], [0.22, 9.588, 23.313], [0.214, 0.453, 24.788], [8.972, 7.005, 24.433], [7.112, 8.802, 19.165], [7.218, 4.34, 23.33], [3.834, 1.999, 17.335], [3.716, 2.896, 24.848], [0.224, 8.151, 24.847], [7.22, 9.812, 21.117], [2.454, 5.784, 14.094], [10.38, 5.623, 16.054], [8.503, 2.45, 15.307], [2.497, 5.921, 16.301], [5.674, 7.422, 19.501], [7.411, 2.768, 15.004], [7.337, 8.55, 17.207], [5.672, 4.488, 19.211], [3.512, 3.154, 16.845], [7.282, 9.197, 16.027], [1.098, 9.629, 16.263], [6.724, 8.736, 15.07], [2.213, 3.226, 16.556], [9.261, 5.725, 14.025], [0.882, 8.42, 16.129], [2.527, 7.642, 18.262], [7.899, 10.368, 16.042], [0.322, 8.557, 18.893], [9.821, 5.679, 15.02], [5.944, 6.436, 15.911], [6.334, 3.099, 14.812], [0.471, 7.078, 20.655]]}, "structure_after_r2SCAN": {"cell_angstrom": [10.5, 10.5, 30.0], "elements": "Si O O Si O O O O O O O O O O Si O O O O Si O Si O Si O O O Si O O Si O Si Si O O O O O Si O O Si Si Si Si Si O O O O O O Si Si O O O Si Si Si Si O O O O O O Si Si O O O O O Hf O O Hf Hf O O O Hf Hf O Hf O Hf O O Hf O O O O O O O O O O Hf Hf O Hf O Hf Hf Hf O O Hf O O O O O O O O Hf O O O O O O Hf O O Hf O Hf Hf O Hf O Hf Hf Hf O O O O O O O La O C O O C C C O O O O O O La C C O O", "tags": "01100000110010110111111101010010011001101110101111100110110000110000011012222112121222122211122222122121112111112111221112112121122211112221212211111111111111111111111", "positions_angstrom": [[5.218, 5.362, 7.911], [1.209, 6.161, 11.669], [8.398, 4.004, 9.486], [4.324, 3.213, 6.022], [1.137, 1.319, 5.838], [6.629, 0.207, 6.041], [0.399, 10.289, 7.992], [4.559, 6.758, 7.352], [0.587, 4.418, 9.492], [9.956, 2.383, 8.456], [2.836, 3.386, 5.38], [2.194, 7.564, 6.568], [0.896, 8.185, 9.862], [7.838, 1.337, 8.158], [0.862, 2.883, 9.013], [5.474, 8.793, 10.025], [4.456, 1.588, 6.151], [9.11, 9.285, 9.829], [5.398, 6.893, 11.848], [9.26, 1.344, 12.077], [5.421, 5.489, 9.51], [4.448, 9.786, 9.279], [3.768, 0.28, 10.346], [6.358, 2.681, 11.552], [0.028, 6.51, 5.42], [9.042, 10.314, 12.409], [10.154, 7.907, 7.573], [0.186, 7.084, 10.847], [5.563, 3.87, 5.146], [4.366, 4.037, 7.445], [1.596, 2.172, 11.946], [4.326, 9.26, 6.2], [7.028, 4.199, 5.848], [9.609, 4.981, 9.05], [9.827, 7.906, 11.97], [3.38, 8.829, 8.564], [7.637, 2.713, 6.056], [4.784, 9.584, 12.414], [5.216, 1.708, 12.134], [1.472, 2.885, 6.117], [3.596, 5.109, 11.327], [7.288, 8.643, 11.78], [5.712, 8.471, 11.579], [0.607, 7.782, 6.25], [2.329, 5.195, 12.31], [0.201, 0.11, 6.371], [8.79, 9.03, 11.423], [6.043, 4.254, 11.785], [0.167, 1.813, 12.694], [7.813, 2.242, 12.638], [2.722, 1.11, 12.514], [1.792, 2.91, 7.708], [9.182, 0.542, 6.06], [5.158, 5.462, 11.098], [8.427, 2.342, 9.28], [9.522, 5.233, 7.469], [6.878, 2.243, 10.156], [1.517, 2.136, 10.333], [10.381, 8.952, 8.805], [7.81, 1.194, 6.556], [5.103, 0.162, 6.592], [3.623, 8.076, 7.139], [9.549, 6.316, 9.98], [9.204, 1.614, 10.555], [5.194, 0.178, 8.2], [0.514, 9.245, 5.536], [6.644, 5.122, 7.143], [0.252, 3.848, 5.644], [9.777, 5.136, 5.882], [4.127, 0.517, 11.892], [1.83, 3.666, 12.51], [8.309, 4.967, 5.16], [9.03, 4.741, 18.463], [5.508, 8.45, 22.423], [5.51, 5.731, 22.239], [2.012, 6.986, 23.821], [2.011, 5.732, 22.239], [7.554, 2.209, 17.296], [9.219, 5.87, 20.161], [5.506, 1.73, 23.812], [8.579, 7.515, 19.25], [3.757, 0.437, 24.177], [3.726, 9.707, 20.596], [7.258, 9.568, 22.709], [0.259, 4.323, 22.726], [2.006, 3.205, 22.43], [8.792, 1.038, 16.44], [7.255, 2.878, 24.246], [9.005, 1.73, 23.815], [9.008, 3.209, 22.434], [4.971, 6.644, 16.052], [1.822, 1.182, 16.888], [9.387, 2.411, 19.602], [7.258, 8.132, 24.243], [2.002, 0.482, 22.226], [9.012, 5.736, 22.245], [9.005, 0.483, 22.226], [2.01, 8.452, 22.422], [0.343, 4.497, 20.523], [0.256, 2.877, 24.248], [5.507, 0.479, 22.225], [6.987, 1.872, 20.048], [3.758, 4.32, 22.719], [2.212, 0.665, 20.119], [2.236, 10.09, 15.449], [5.342, 5.634, 20.095], [3.76, 8.134, 24.242], [2.087, 5.831, 19.96], [7.399, 3.446, 18.8], [0.211, 3.483, 18.493], [5.405, 9.908, 18.54], [3.693, 4.576, 20.593], [5.509, 6.984, 23.822], [3.707, 7.056, 20.389], [0.28, 10.145, 16.4], [3.85, 1.754, 20.187], [7.255, 0.436, 24.182], [3.762, 5.689, 24.194], [2.337, 10.057, 18.388], [4.25, 3.961, 16.201], [10.462, 2.174, 16.895], [3.759, 9.569, 22.705], [7.332, 4.845, 20.593], [1.621, 4.85, 18.221], [7.259, 5.689, 24.199], [6.985, 5.529, 15.745], [9.009, 8.455, 22.431], [0.218, 10.17, 20.41], [8.85, 0.639, 20.132], [5.509, 3.204, 22.427], [0.266, 5.69, 24.202], [2.005, 1.73, 23.814], [1.58, 1.996, 18.796], [5.424, 0.665, 20.142], [3.887, 8.437, 18.983], [8.727, 10.263, 18.292], [0.26, 9.57, 22.707], [0.254, 0.436, 24.182], [9.011, 6.987, 23.827], [7.146, 8.737, 18.588], [7.258, 4.323, 22.724], [3.843, 1.784, 16.752], [3.756, 2.878, 24.243], [0.263, 8.133, 24.241], [7.235, 9.775, 20.542], [2.633, 5.738, 13.817], [10.407, 5.24, 15.305], [8.683, 2.122, 14.7], [2.515, 5.752, 15.934], [5.697, 7.342, 18.949], [7.649, 2.51, 14.052], [7.443, 8.304, 16.696], [5.744, 4.443, 18.596], [3.538, 2.958, 16.293], [7.32, 8.885, 15.479], [1.235, 9.396, 15.787], [6.805, 8.305, 14.563], [2.234, 3.045, 15.979], [9.188, 4.973, 13.349], [1.103, 8.155, 15.839], [2.408, 7.313, 18.235], [7.8, 10.104, 15.462], [0.247, 8.54, 18.423], [9.801, 5.108, 14.308], [5.993, 6.095, 15.872], [6.582, 2.939, 14.376], [0.438, 7.028, 20.154]]}, "run_times": ["melt and quench of 2 cells with the learned potential PET-MAD, 64 runs (167 atoms): 2,798 to 6,594 s each on 4 vCPUs (AMD EPYC, Intel Xeon).", "r²SCAN relaxation, 121 runs (167 atoms): 194 to 1,022 s each on 16 vCPUs (AMD EPYC, Intel Xeon).", "HSE06 single point, 4 runs (167 atoms): 457 to 934 s each on 16 vCPUs (AMD EPYC, Intel Xeon)."]}